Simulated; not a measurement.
{"formula": "Ba4Zn3Si", "space_group": "Pmm2", "property": "magnetic ground state among collinear orders", "method": {"name": "r²SCAN", "program": "dft", "known_error": "On metals with no moment on V to Ni or in an f shell in our tests, it told rightly whether a magnet has a net moment or is an antiferromagnet in 4 of 7, gave moments to 7 of 18 that have no magnetic order, and made weak magnets' moments several times too large. Its competing phases and elements may have used any of our builds. Put on one zero, their energies agreed within 0.13 meV per atom in nine of ten, but about one magnetic run in fifty ended in another state."}, "notes": ["The moments are spins alone, and a site's is that within a sphere whose radius is about 0.4 of its atom's shortest bond.", "A label such as Ba1 counts that element's sites, in the structure's order.", "The polarisation is averaged over about 0.1 eV.", "r²SCAN can give a metal moments that are too large, or that the real one lacks, and can choose the wrong order."], "caution": "Some of these results are doubtful; see the notes after them.", "values": {"magnetic_order": "ferromagnetic", "kind_of_order_is_decided_in_this_method": false, "net_moment_μB_per_formula_unit": 0.86, "magnetisation_T": 0.037, "site_moments_μB": {"Ba1": 0.05, "Ba2": 0.03, "Ba3": 0.11, "Zn2": 0.03}, "spin_polarisation_at_fermi_level_percent": 5, "list_of_orders": [{"order": "parallel spins", "energy_meV_per_magnetic_atom": 0}, {"order": "no moments", "energy_meV_per_magnetic_atom": 26}]}, "structure": {"cell": {"a": 4.535, "b": 5.306, "c": 11.237}, "sites": [["Ba", "1a", 0, 0, 0], ["Ba", "1b", 0, 0.5, 0.5033], ["Ba", "1c", 0.5, 0, 0.7075], ["Ba", "1d", 0.5, 0.5, 0.2039], ["Zn", "1a", 0, 0, 0.3096], ["Zn", "1b", 0, 0.5, 0.8129], ["Zn", "1c", 0.5, 0, 0.3969], ["Si", "1d", 0.5, 0.5, 0.9028]], "relaxed_in": "r²SCAN", "starting_structure": "a calculated one from the Alexandria database"}, "ground_state": {"method": "r²SCAN", "program": "dft", "energy_above_hull_meV_per_atom": 52}, "notes_on_the_results": {"notes": ["By their coarse meshes of k-points, the list's energies can be several meV off.", "The magnetic order is undecided, since no order with opposed spins was tried. The values are for parallel spins.", "This is the lowest state found from two collinear starts. The list's distances and energies, per magnetic atom, are from rougher runs with fewer k-points, on the structure relaxed from parallel spins. With the full k-points, and relaxed only where that promised a gain, the best other state lies 26 meV per magnetic atom higher. Most of the moment lies outside the spheres of the atoms that count as magnetic, so these energies aren't couplings between those atoms' spins. The atoms that count as magnetic here are 1/4 of the Ba."]}}